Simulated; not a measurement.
{"formula": "Mg2TaN3", "space_group": "C2/m", "property": "point defect", "of": {"defect": "interstitial H"}, "method": {"name": "HSE06 supercell at one k-point, with the atoms held where r²SCAN left them after a search in PBEsol, and corrected for its size", "program": "VASP 6.6.1, with our DFT code for the band gap and the permittivities, and pydefect 0.10.1 for the correction", "known_error": "Hydrogen's levels were 0.09 eV from measured ones on average in eight semiconductors."}, "notes": ["Charges from +1 to −1 were calculated, in a supercell of 96 atoms whose images lie 10.7 Å apart. There, at one mean-value k-point, away from Γ, VASP relaxed twelve defect structures with PBEsol, and then, with r²SCAN, the best at each charge that the defect held. A relaxation stops, often at its first step in the second functional, once it is predicted to gain under 4 meV more in the first or 8 meV in the second, and that gain is counted. One that runs out of steps may have up to 50 meV left. The size correction (after Kumagai and Oba) uses a static permittivity of 22 to 81 by axis.", "Only its likeliest places were calculated, so a lower one may have been missed. Only the nearest neighbours are listed, so longer bonds may be left out.", "A shallow level's depth isn't the hybrid's own, since the model takes its mass and permittivity from the study in r²SCAN.", "The remaining notes are on the crystal's structure and ground state.", "The gap in r²SCAN is typically 20 to 30% too narrow, by our tests."], "caution": "Some of these results are doubtful; see the notes after them.", "values": {"host_band_gap_eV": 2.13, "stable_charges": [1, 0], "transition_levels": [{"charges": "+1/0", "above_valence_band_eV": 2.13, "below_conduction_band_eV": 0.0, "kind": "shallow donor"}]}, "structure": {"cell": {"a": 5.35, "b": 9.251, "c": 5.351, "beta": 109.64}, "sites": [["Mg", "2a", 0, 0, 0], ["Mg", "2d", 0, 0.5, 0.5], ["Mg", "4g", 0, 0.3372, 0], ["Ta", "4h", 0, 0.168, 0.5], ["N", "4i", 0.2308, 0, 0.7377], ["N", "8j", 0.2479, 0.1743, 0.2672]], "relaxed_in": "r²SCAN", "starting_structure": "a guess, made by putting other elements into another crystal's structure, and relaxing or resizing it with learned potentials"}, "ground_state": {"method": "r²SCAN", "program": "our DFT code", "energy_above_hull_meV_per_atom": 0, "magnetic_order": "none"}, "notes_on_the_results": {"notes": ["VASP then ran HSE06 on two of the defect's structures and on the perfect cell, with the atoms held. Those are the states that were stable in r²SCAN or might become so, and the hybrid hasn't tested any other charge. The valence-band top is the perfect cell's highest level, moved by r²SCAN's step from its k-point to the true top, and the gap of 2.1 eV is HSE06's by our DFT code. These values leave out spin–orbit coupling, which narrows the ground state's gap by 0.03 eV.", "As the Fermi level rises through the gap, the defect's charge goes from +1 to 0. (+1/0) is shallow: no deeper state of its electron was found, and a hydrogen-like model with a calculated band mass of 0.42 free-electron masses binds it by under 0.01 eV. No negative state was found to be stable in the gap.", "Counting from the valence-band top, the study from r²SCAN's energies, in the same gap, has (+1/0) shallow, under 0.01 eV from the conduction-band bottom by a hydrogen-like model.", "At a charge of +1, it has 1 N at 1.02 Å.", "In HSE06 some of the charge is in a band at a charge of 0, so that state is left out.", "These further numbers aren't settled. A state at a charge of 0 isn't counted, since some of the charge is in a band. If it is counted, then by HSE06's own states, at +1 and 0, (+1/0) lies 0.30 eV inside the conduction band. The energy of so spread an electron depends on the cell. At its one k-point, the perfect crystal's lowest empty level lies 0.41 eV above the conduction-band bottom, and the electron gains up to 0.13 eV by exchange with itself."]}, "run_times": {"this_property": ["Our DFT code, r²SCAN single point (12 atoms, 84 k-points): 6 s on 4 vCPUs (AMD EPYC).", "Our DFT code, HSE06 single point with band energies (12 atoms, 84 k-points, bands at 2 k-points): 51 s on 16 vCPUs (AMD EPYC).", "Our DFT code, r²SCAN single point with band energies (12 atoms, 180 k-points, bands at 4 k-points): 6 s on 4 vCPUs (AMD EPYC).", "Our DFT code, r²SCAN DFPT Γ-point phonons, permittivity and Born charges with their ground state (12 atoms, 5×5×5 k-mesh, further k-points of its own for the field's response): 26 s on 16 vCPUs (AMD EPYC).", "pydefect, finite-size charge corrections, 13 runs: 2 to 4 s each on 4 vCPUs (AMD EPYC), summing to 40 s.", "Its runs, timed or not, include those on the perfect crystal, and the semilocal search for the defect's structures."]}}